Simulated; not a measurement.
{"formula": "CsPaOBr4", "space_group": "C2/m", "property": "electric field gradients and quadrupole couplings", "method": {"name": "r²SCAN+rVV10", "program": "dft", "known_error": "In our tests on 74 crystals, 83 quadrupole couplings of various elements lay typically 10% from the measured ones, and within 25% four times in five, though small ones can be far off."}, "notes": ["The gradients are for atoms at rest. Vzz is the tensor's principal value of largest size. A coupling is the size of eQVzz/h, for the isotope's tabulated quadrupole moment Q (Stone, IAEA, INDC(NDS)-0833, 2021). A site's number counts its element's sites in the structure's order. The gradients are calculated with harder PAW data than usual, which can change the gradients at elements other than Pa by about a tenth.", "Spin–orbit coupling is left out, which can move the gradients at and beside Pa. In our tests it moved some heavy elements' by next to nothing, and Bi's in Bi₂Se₃ by over half.", "The remaining notes are on the crystal's structure and ground state.", "Few compounds of Pa have been made, so a missing competing phase is likelier than usual.", "Where empty 5f levels set the gap, that in r²SCAN+rVV10 can be far narrower than a hybrid functional's, and we haven't tested it against measurement.", "With spin–orbit coupling a gap in r²SCAN+rVV10 is usually too narrow, so it needn't be nearer the real one than the gap without."], "caution": "The crystal's structure or ground state is in some doubt; see the notes after the results.", "structure": {"cell": {"a": 13.282, "b": 4.17, "c": 8.688, "beta": 110.07}, "sites": [["Cs", "2a", 0, 0, 0], ["Pa", "2d", 0, 0.5, 0.5], ["O", "2c", 0, 0, 0.5], ["Br", "4i", 0.3432, 0, 0.1914], ["Br", "4i", 0.3527, 0, 0.658]], "relaxed_in": "r²SCAN+rVV10", "starting_structure": "a guess, made by putting other elements into another crystal's structure, and relaxing or resizing it with learned potentials"}, "values": {"sites": {"Cs": {"Vzz_1e21_V_per_m2": 6.0, "asymmetry": 0.66, "isotope": "133Cs", "quadrupole_coupling_size_MHz": 0.497, "highest_NQR_line_MHz": 0.102}, "Pa": {"Vzz_1e21_V_per_m2": -40.5, "asymmetry": 0.36, "Vzz_axis": "along b (towards a neighbouring O)"}, "O": {"Vzz_1e21_V_per_m2": 1.22, "asymmetry": 0.23, "isotope": "17O", "quadrupole_coupling_size_MHz": 0.757, "highest_NQR_line_MHz": 0.225}, "Br1": {"Vzz_1e21_V_per_m2": 9.87, "asymmetry": 0.65, "isotope": "79Br", "quadrupole_coupling_size_MHz": 73.7, "highest_NQR_line_MHz": 39.3}, "Br2": {"Vzz_1e21_V_per_m2": 9.35, "asymmetry": 0.65, "isotope": "79Br", "quadrupole_coupling_size_MHz": 69.8, "highest_NQR_line_MHz": 37.3}}}, "ground_state": {"method": "r²SCAN+rVV10", "program": "dft", "energy_above_hull_meV_per_atom": 2, "magnetic_order": "none"}, "notes_on_the_results": {"notes": ["The remaining notes are on the crystal's structure and ground state.", "The crystal's strongest bonds, judged by their lengths, formed layers before its relaxation, and now form a three-dimensional network."]}, "run_times": {"this_property": ["r²SCAN+rVV10 single point with electric field gradients (7 atoms, 200 k-points, 800 eV cutoff): 52 s on 4 vCPUs (AMD EPYC)."]}}